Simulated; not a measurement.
{"formula": "RbNa2Tl3I6", "space_group": "C2/m", "property": "orbital make-up of the electronic states", "method": {"name": "r²SCAN+rVV10, with Löwdin's projections of the states", "program": "our DFT code", "known_error": "In our tests on 61 crystals, our DFT code and VASP agreed within 0.05 eV on a centre and 1 point on a share nine times in ten, but another choice of orbitals often changes a share by 10 to 60% of itself, and typically moves a centre by 0.1 eV, or by 0.3 for an early metal's d and 0.7 for a metal's p."}, "notes": ["Our DFT code projects the states on free atoms' orbitals, made orthogonal by Löwdin's method, and our own script averages over energy, so counts and shares are approximate.", "A shell's centre is the mean energy of the middle 80% of its filled states, over all its element's atoms, and its marks are the means around their 10% and 90% points. Its count includes its share of the bonds, so a formally empty shell has one too.", "Energies are from the valence-band top, and states are counted down to −17 eV. A shell may have gaps between its marks, so its centre is a mean and needn't be a level. Weight in a distant band can pull a mark far out, and the centre too.", "The shares of the highest filled and the lowest empty state are means over any states that are degenerate with them. Those within 0.3 eV can differ, since a flatter band nearby can outweigh that state.", "The rest of the states lies in shells that aren't named, such as most elements' outer s, or in no orbital, as between the atoms. Most metals' empty p shells aren't projected on, so their neighbours' counts and shares take in part of that weight.", "These states are calculated without spin–orbit coupling, which would split I 5p, Rb 4p and Tl 6p.", "The remaining notes are on the crystal's structure and ground state.", "Without spin–orbit coupling, the gap in r²SCAN+rVV10 of a halide of Tl or Pb is typically about 10% too narrow.", "With spin–orbit coupling a gap in r²SCAN+rVV10 is usually too narrow, so it needn't be nearer the real one than the gap without."], "structure": {"cell": {"a": 21.048, "b": 4.812, "c": 9.777, "beta": 103.47}, "sites": [["Rb", "2a", 0, 0, 0], ["Na", "4i", 0.3277, 0, 0.6604], ["Tl", "2c", 0, 0, 0.5], ["Tl", "4i", 0.3383, 0, 0.171], ["I", "4i", 0.1721, 0, 0.5732], ["I", "4i", 0.1744, 0, 0.1058], ["I", "4i", 0.484, 0, 0.7347]], "relaxed_in": "r²SCAN+rVV10", "starting_structure": "a calculated one from the Alexandria database"}, "values": {"filled_shells": {"Rb 4p": {"electrons_per_atom": 6.0, "centre_eV": -10.1, "lower_mark_eV": -10.4, "upper_mark_eV": -10.0}, "Tl 6s": {"electrons_per_atom": 2.0, "centre_eV": -4.01, "lower_mark_eV": -4.8, "upper_mark_eV": -0.5}, "Tl 6p": {"electrons_per_atom": 0.9, "centre_eV": null, "lower_mark_eV": null, "upper_mark_eV": -1.3}, "I 5p": {"electrons_per_atom": 5.5, "centre_eV": -1.44, "lower_mark_eV": -2.6, "upper_mark_eV": -0.6}}, "shares_within_0.3_eV_of_the_valence_band_top_percent": {"I 5p": 74, "Tl 6s": 23, "Tl 6p": 1, "the rest": 2}, "shares_within_0.3_eV_of_the_conduction_band_bottom_percent": {"Tl 6p": 69, "I 5p": 9, "the rest": 22}, "shares_of_the_highest_filled_state_percent": {"I 5p": 76, "Tl 6s": 23, "the rest": 1}, "shares_of_the_lowest_empty_state_percent": {"Tl 6p": 62, "the rest": 37}}, "ground_state": {"method": "r²SCAN+rVV10", "program": "our DFT code", "energy_above_hull_meV_per_atom": 30, "magnetic_order": "none"}, "notes_on_the_results": {"notes": ["Part of Tl 6p lies far down, among the s bands, which pull its lower mark down to −11.7 eV, and can pull its centre too, which comes out at −3.26 eV, so neither is given as a value.", "The highest energy at which Rb 4p holds most of the states is −9.94 eV, with no empty range between that and the next filled states."]}, "run_times": {"this_property": ["Our DFT code, r²SCAN+rVV10 single point with density of states (12 atoms, 108 k-points, 864-point k-mesh for the density of states): 2.4 min on 16 vCPUs (Intel Xeon)."]}}